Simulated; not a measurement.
{"formula": "VNi12In3", "space_group": "P4/mmm", "property": "Bader charges", "method": {"name": "r²SCAN, with Bader's analysis of the density", "program": "our DFT code", "known_error": "In our tests on over 100 crystals, our DFT code's and VASP's mean charges of an element differed by 0.01 e in the median, and by about 0.3 e at most, in perchlorates, where our DFT code's match a calculation with all the electrons."}, "notes": ["Sites are numbered by element in the order of the structure's list, and are given only where an element's atoms differ by 0.05 e or more.", "A Bader charge is not an oxidation state: in a salt it's usually smaller, and in an alloy it also counts how the atoms share the space.", "Our own script averages the atoms' charges, and gives any maximum of the density on a bond between two like atoms of a non-metal or metalloid to those atoms.", "Electrons between the atoms, as in an electride, count as an atom's unless the density has a maximum there."], "caution": "The crystal's structure or ground state is in some doubt; see the notes after the results.", "structure": {"cell": {"a": 3.654, "c": 14.571}, "sites": [["V", "1a", 0, 0, 0], ["Ni", "1c", 0.5, 0.5, 0], ["Ni", "1d", 0.5, 0.5, 0.5], ["Ni", "2h", 0.5, 0.5, 0.2427], ["Ni", "4i", 0, 0.5, 0.1119], ["Ni", "4i", 0, 0.5, 0.3717], ["In", "1b", 0, 0, 0.5], ["In", "2g", 0, 0, 0.2434]], "relaxed_in": "r²SCAN", "starting_structure": "a calculated one from the Alexandria database"}, "values": {"mean_charges_e": {"V": 1.16, "Ni": -0.23, "In": 0.54}, "charges_of_unlike_sites_e": {"Ni1": -0.3, "Ni2": -0.18, "Ni3": -0.2, "Ni4": -0.3, "Ni5": -0.17}, "mean_basin_volumes_Å3": {"V": 9.2, "Ni": 11.9, "In": 14.0}}, "ground_state": {"method": "r²SCAN", "program": "our DFT code", "energy_above_hull_meV_per_atom": 39, "magnetic_order": "ferromagnetic", "kind_of_order_is_decided_in_this_method": false}, "notes_on_the_results": {"notes": ["The remaining notes are on the crystal's structure and ground state.", "The magnetic order is undecided, since the lowest states are too close to rank with confidence. DFT often gives a metal weak moments that the real one lacks, so this one's may not be real."]}, "run_times": {"this_property": ["Our DFT code, r²SCAN single point with Bader charges (16 atoms, 1,296 k-points, spin-polarised): 3.9 min on 16 vCPUs (Intel Xeon)."]}}